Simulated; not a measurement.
{"formula": "KNaLaNbO5", "space_group": "P4/nmm", "property": "infrared spectrum", "method": {"name": "r²SCAN, from the harmonic vibrations at Γ and the Born charges", "program": "dft", "known_error": "In our tests of r²SCAN on 200 measured infrared and Raman lines of 41 crystals, half of the frequencies were within 1.6% and nine in ten within 7%, soft ones worst, but no intensity was compared with a measurement."}, "notes": ["By symmetry, the optical modes are 5A1g + 3B1g + 2B2g + 8Eg, seen in Raman spectra alone; 6A2u + 7Eu, seen in infrared spectra alone; and A1u + A2g + 2B1u + B2u, seen in neither.", "Only a few kinds of bond are examined in naming a mode's motion, so it may also stretch others.", "The lines are at their harmonic, transverse frequencies. Stability away from Γ wasn't calculated. Intensities are areas, averaged over directions and for a mole of the formula as it's written. A relative one has the largest as 100, and is null where symmetry forbids the line. Brackets give the direction of the field that is absorbed. Only the main shares of the kinetic energy are given.", "The remaining notes are on the crystal's structure and ground state.", "In a wide-gap oxide of Ti, V, Nb, Ta, Mo or W, the gap in r²SCAN is typically 0 to 15% below the measured edge of absorption, by our tests."], "caution": "Some of these results are doubtful; see the notes after them.", "values": {"infrared_active_lines": 13, "strongest_line_cm-1": 362, "its_intensity_km_per_mol": 1719, "total_intensity_km_per_mol": 6098, "highest_polar_longitudinal_frequency_cm-1": 856, "lines": [{"frequency_cm-1": 66, "symmetry": "B1g", "relative_intensity": null, "raman_active": true, "kinetic_energy": "K 90%"}, {"frequency_cm-1": 76, "symmetry": "A2u (∥ c)", "relative_intensity": 7, "raman_active": false, "kinetic_energy": "K 86%"}, {"frequency_cm-1": 95, "symmetry": "Eg", "relative_intensity": null, "raman_active": true, "kinetic_energy": "Nb 34%, K 33%, La 20%"}, {"frequency_cm-1": 99, "symmetry": "Eu (⊥ c)", "relative_intensity": 1, "raman_active": false, "kinetic_energy": "K 81%, La 16%"}, {"frequency_cm-1": 119, "symmetry": "B1g", "relative_intensity": null, "raman_active": true, "kinetic_energy": "La 90%"}, {"frequency_cm-1": 120, "symmetry": "Eg", "relative_intensity": null, "raman_active": true, "kinetic_energy": "K 59%"}, {"frequency_cm-1": 147, "symmetry": "Eg", "relative_intensity": null, "raman_active": true, "kinetic_energy": "La 58%, Na 17%, O 15%"}, {"frequency_cm-1": 149, "symmetry": "Eu (⊥ c)", "relative_intensity": 35, "raman_active": false, "kinetic_energy": "O 60%, La 22%"}, {"frequency_cm-1": 165, "symmetry": "B1u", "relative_intensity": null, "raman_active": false, "kinetic_energy": "O 100%", "motion": "bends NbO₅ groups"}, {"frequency_cm-1": 167, "symmetry": "A2g", "relative_intensity": null, "raman_active": false, "kinetic_energy": "O 100%", "motion": "turns NbO₅ groups"}, {"frequency_cm-1": 176, "symmetry": "Eu (⊥ c)", "relative_intensity": 0, "raman_active": false, "kinetic_energy": "O 50%, La 23%"}, {"frequency_cm-1": 180, "symmetry": "Eg", "relative_intensity": null, "raman_active": true, "kinetic_energy": "O 80%", "motion": "turns NbO₅ groups"}, {"frequency_cm-1": 186, "symmetry": "A1g", "relative_intensity": null, "raman_active": true, "kinetic_energy": "Nb 64%, Na 18%, O 18%", "motion": "shifts NbO₅ groups"}, {"frequency_cm-1": 207, "symmetry": "A2u (∥ c)", "relative_intensity": 4, "raman_active": false, "kinetic_energy": "La 55%, Nb 25%"}, {"frequency_cm-1": 228, "symmetry": "A1u", "relative_intensity": null, "raman_active": false, "kinetic_energy": "O 100%", "motion": "turns NbO₅ groups"}, {"frequency_cm-1": 236, "symmetry": "Eu (⊥ c)", "relative_intensity": 16, "raman_active": false, "kinetic_energy": "Na 80%"}, {"frequency_cm-1": 240, "symmetry": "A1g", "relative_intensity": null, "raman_active": true, "kinetic_energy": "Na 78%"}, {"frequency_cm-1": 248, "symmetry": "A2u (∥ c)", "relative_intensity": 9, "raman_active": false, "kinetic_energy": "Na 82%"}, {"frequency_cm-1": 251, "symmetry": "B2g", "relative_intensity": null, "raman_active": true, "kinetic_energy": "O 100%", "motion": "bends NbO₅ groups"}, {"frequency_cm-1": 253, "symmetry": "Eg", "relative_intensity": null, "raman_active": true, "kinetic_energy": "Na 63%, O 27%"}, {"frequency_cm-1": 277, "symmetry": "Eu (⊥ c)", "relative_intensity": 20, "raman_active": false, "kinetic_energy": "O 98%", "motion": "bends NbO₅ groups"}, {"frequency_cm-1": 335, "symmetry": "Eg", "relative_intensity": null, "raman_active": true, "kinetic_energy": "O 98%", "motion": "bends NbO₅ groups"}, {"frequency_cm-1": 362, "symmetry": "Eu (⊥ c)", "relative_intensity": 100, "raman_active": false, "kinetic_energy": "O 69%, Nb 31%", "motion": "bends NbO₅ groups"}, {"frequency_cm-1": 389, "symmetry": "Eg", "relative_intensity": null, "raman_active": true, "kinetic_energy": "O 71%, Nb 24%", "motion": "bends NbO₅ groups"}, {"frequency_cm-1": 394, "symmetry": "A2u (∥ c)", "relative_intensity": 21, "raman_active": false, "kinetic_energy": "O 74%, Nb 19%", "motion": "bends NbO₅ groups"}, {"frequency_cm-1": 422, "symmetry": "A1g", "relative_intensity": null, "raman_active": true, "kinetic_energy": "O 93%", "motion": "bends NbO₅ groups"}, {"frequency_cm-1": 469, "symmetry": "B1g", "relative_intensity": null, "raman_active": true, "kinetic_energy": "O 100%", "motion": "bends NbO₅ groups"}, {"frequency_cm-1": 484, "symmetry": "B1u", "relative_intensity": null, "raman_active": false, "kinetic_energy": "O 100%", "motion": "stretches Nb–O antisymmetrically"}, {"frequency_cm-1": 512, "symmetry": "B2g", "relative_intensity": null, "raman_active": true, "kinetic_energy": "O 100%", "motion": "stretches Nb–O antisymmetrically"}, {"frequency_cm-1": 545, "symmetry": "B2u", "relative_intensity": null, "raman_active": false, "kinetic_energy": "O 100%", "motion": "bends NbO₅ groups"}, {"frequency_cm-1": 562, "symmetry": "Eu (⊥ c)", "relative_intensity": 90, "raman_active": false, "kinetic_energy": "O 88%", "motion": "stretches Nb–O antisymmetrically"}, {"frequency_cm-1": 573, "symmetry": "Eg", "relative_intensity": null, "raman_active": true, "kinetic_energy": "O 84%", "motion": "stretches Nb–O antisymmetrically"}, {"frequency_cm-1": 707, "symmetry": "A2u (∥ c)", "relative_intensity": 29, "raman_active": false, "kinetic_energy": "O 90%", "motion": "stretches Nb–O"}, {"frequency_cm-1": 725, "symmetry": "A1g", "relative_intensity": null, "raman_active": true, "kinetic_energy": "O 91%", "motion": "stretches Nb–O"}, {"frequency_cm-1": 814, "symmetry": "A2u (∥ c)", "relative_intensity": 23, "raman_active": false, "kinetic_energy": "O 91%", "motion": "stretches Nb–O"}, {"frequency_cm-1": 814, "symmetry": "A1g", "relative_intensity": null, "raman_active": true, "kinetic_energy": "O 89%", "motion": "stretches Nb–O"}]}, "structure": {"origin_choice": 2, "cell": {"a": 5.796, "c": 8.271}, "sites": [["K", "2a", 0.75, 0.25, 0], ["Na", "2c", 0.25, 0.25, 0.2413], ["La", "2b", 0.75, 0.25, 0.5], ["Nb", "2c", 0.25, 0.25, 0.747], ["O", "2c", 0.25, 0.25, 0.9686], ["O", "8j", 0.0216, 0.0216, 0.6762]], "relaxed_in": "r²SCAN", "starting_structure": "a measured one from the Crystallography Open Database"}, "ground_state": {"method": "r²SCAN", "program": "dft", "energy_above_hull_meV_per_atom": 0, "magnetic_order": "none"}, "notes_on_the_results": {"notes": ["The second strongest line, at 562 cm⁻¹, is 90% as strong as the strongest, so a small error could make them change places.", "The Born charges, as means over directions and each element's atoms, are 1.22 for K, 1.21 for Na, 3.88 for La, 4.37 for Nb and −2.14 for O. A line's dipole needn't follow from the mean Born charges, since their principal values run from −3.28 to −1.09 for O."]}, "run_times": {"this_property": ["r²SCAN DFPT Γ-point phonons, permittivity and Born charges with their ground state (18 atoms, 36 k-points, further k-points of its own for the field's response): 37 s on 16 vCPUs (AMD EPYC)."]}}